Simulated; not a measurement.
{"formula": "URu2Si2", "space_group": "I4/mmm", "property": "the optical frequencies, with the atoms that move in each", "method": {"name": "lattice dynamics at Γ, starting from the crystal as relaxed in LDA", "program": "our DFT code", "run_in": "LDA", "as_run": ["Our DFT code calculated the vibrations at Γ by perturbation theory in LDA, for the relaxed crystal, in its magnetic order and averaged over that order's domains."], "in_general": "The harmonic frequencies at the zone centre of the primitive cell are calculated in the ground state's own method and magnetic order, for a metal or an insulator. They leave out the longitudinal shift, anharmonicity and the rest of the zone, so they can't show that a crystal is stable. Against 15 or more crystals' measurements, r²SCAN's and HSE06's highest frequency was typically 2 or 3% off, more if soft. Our DFT code gives the force constants, or VASP the forces on displaced atoms, from which our own scripts take them. The scripts impose the crystal's symmetry and the acoustic sum rule, and find the modes."}, "notes": ["Our DFT code calculated the vibrations at Γ by perturbation theory in LDA, for the relaxed crystal, in its magnetic order and averaged over that order's domains."], "structure": {"cell": {"a": 4.072, "c": 9.406}, "sites": [["U", "2a", 0, 0, 0], ["Ru", "4d", 0, 0.5, 0.25], ["Si", "4e", 0, 0, 0.3745]], "relaxed_in": "LDA", "starting_structure": "a measured one from the Crystallography Open Database"}, "values": {"lowest_optical_vibration_at_Γ_in_cm⁻¹": 93, "highest_vibration_at_Γ_without_the_longitudinal_shift_in_cm⁻¹": 475}, "notes_on_the_results": {"notes": ["Optical vibrations at Γ in cm⁻¹, each with the element that has the largest share of its kinetic energy: 93 (52% U), 109 (×2, 52% U), 155 (100% Ru), 209 (×2, 73% Ru), 344 (82% Si), 381 (×2, 83% Si), 399 (×2, 73% Si), 475 (100% Si).", "Each element's frequency in cm⁻¹, if one of its atoms moved in every primitive cell, all in step, with the other atoms held, as a root mean square over sites and directions: U 78, Ru 207 and Si 370. The root mean square of all the frequencies at Γ, with the three acoustic ones as zero, is 270 cm⁻¹."]}, "run_times": {"this_calculation": ["Our DFT code, LDA DFPT Γ-point phonons with their ground state (10 atoms, 576 k-points, spin-polarised): 18 min on 16 vCPUs (AMD EPYC)."]}}